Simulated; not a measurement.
{"formula": "KTlI2", "space_group": "R-3m", "property": "effective masses", "method": {"name": "r²SCAN+rVV10 without spin–orbit coupling or phonons, as the bare bands' conductivity masses, averaged over each edge's carriers at 300 K", "program": "The DFT code and BoltzTraP2 26.3.1", "known_error": "Without spin–orbit coupling, masses in compounds of Tl, Pb, Bi, Po or At can be far off, and in our tests on two lead chalcogenides were about four times the measured ones or more."}, "notes": ["A carrier's mass is the harmonic mean over directions.", "The distance to the next band is the least at one k-point, among the states within 0.1 eV of the edge.", "Spin–orbit coupling on its heavy atoms can change the masses markedly.", "Coordinates of k are in the reciprocal axes of the conventional cell.", "The remaining notes are on the crystal's structure and ground state.", "Without spin–orbit coupling, the gap in r²SCAN+rVV10 of a halide of Tl or Pb is typically about 10% too narrow.", "With spin–orbit coupling a gap in r²SCAN+rVV10 is usually too narrow, so it needn't be nearer the real one than the gap without."], "structure": {"cell": {"a": 4.926, "c": 24.371}, "sites": [["K", "3a", 0, 0, 0], ["Tl", "3b", 0, 0, 0.5], ["I", "6c", 0, 0, 0.2504]], "relaxed_in": "r²SCAN+rVV10", "starting_structure": "a calculated one from the Alexandria database"}, "values": {"electron_mass_mₑ": 0.44, "electron_masses_by_direction_mₑ": {"in the ab plane": 0.34, "along c": 1.2}, "electron_density_of_states_mass_mₑ": 0.49, "effective_density_of_conduction_states_at_300_K_per_cm3": 8.5e+18, "conduction_bottom_at": "zone-boundary point k = (0, 0, 1.5)", "distance_to_the_next_conduction_band_eV": 1.32, "hole_mass_mₑ": 1.3, "hole_masses_by_direction_mₑ": {"in the ab plane": 1.9, "along c": 0.77}, "hole_density_of_states_mass_mₑ": 1.3, "effective_density_of_valence_states_at_300_K_per_cm3": 3.8e+19, "valence_top_at": "zone-boundary point k = (0, 0, 1.5)", "distance_to_the_next_valence_band_eV": 0.64}, "ground_state": {"method": "r²SCAN+rVV10", "program": "dft", "energy_above_hull_meV_per_atom": 15, "magnetic_order": "none"}, "notes_on_the_results": {"notes": ["The remaining notes are on the crystal's structure and ground state.", "Another structure of this formula, one from OQMD in space group P4/mmm, lies 6 meV per atom below the crystal."]}, "run_times": {"this_property": ["r²SCAN+rVV10 single point with band energies, 3 runs (4 atoms, 64 k-points): from 9 s (bands at 47 k-points) to 14 s (bands at 170 k-points) on 4 vCPUs (Intel Xeon), summing to 33 s.", "r²SCAN+rVV10 single point with band energies, 3 runs (4 atoms, 64 k-points): from 7 s (bands at 320 k-points) to 15 s (bands at 239 k-points) on 16 vCPUs (Intel Xeon), summing to 29 s.", "BoltzTraP2, band interpolation and Boltzmann transport (4 atoms, 2 bands, 466 irreducible k-points): 16 s on 4 vCPUs (AMD EPYC).", "Together these used 11 vCPU-minutes."]}}